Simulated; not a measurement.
{"subject": "Diffusion of In in place of Al, with one Al vacancy, along the Σ5 (310)[001] symmetric tilt boundary of CuAl2 (θ phase)", "series": ["Vacancies, alone or with a guest, diffusing along the Σ5 (310)[001] symmetric tilt boundary of CuAl2 (θ phase), in which the moving element changes", "Diffusion of In in place of Al, with one Al vacancy, along grain boundaries of CuAl2 (θ phase), in which the boundary changes"], "method": "Plane-wave PAW r²SCAN, at a cutoff of 450 eV, with no spin–orbit coupling, zero-point energy, tunnelling or entropy. The periodic cell has 168 sites and one defect, 9.6 Å from its images. Its size is fixed, as are the atoms at its second boundary, 13.4 Å away. The perfect crystal's cell has 96 sites, and meshes that are about as dense. A learned potential proposed the defect's forms and the hops between them, some of several atoms at once, within about 4.5 Å of the boundary. An optimiser of ours then relaxed on r²SCAN's forces the forms that might be lowest, and the forms and saddles of the lowest routes, aiming at 0.03 eV/Å, on 4 k-points and with a Gaussian smearing of 0.25 eV. Those runs had no spin. It passed by those of the host's hops that the potential, corrected by the case's DFT results, put about 0.3 eV or more under their route's top. Hops in which atoms pass from site to site in a ring round the cell, or that take an antisite about half its width from the rest of the defect, were left out. Each relaxed hop was traced from end to end, in steps that move no atom by more than about 1 Å, so a short one may have no points but its ends and its top. No frequencies were calculated. Each energy is a single point on 23 k-points, with a search for lower electronic states, extrapolated from a smearing of 0.15 eV. There the program solves a few k-points and interpolates to the rest, and the search's trials take a coarser mesh. The other methods are such single points on r²SCAN's deciding structures, on 23 k-points, scaled to their own volume of CuAl2: PBEsol (360 eV, lengths × 1.0011) and RPBE (360 eV, lengths × 1.0199). Lengths, charges and moments are r²SCAN's. A route is a chain of hops that carries In on without end, at least partly along the named direction, and its migration barrier is its highest point over that defect's lowest form. A guest and its vacancy or extra atom travel together, within about half the cell's width, so routes on which they part are left out. Of the host's atoms only Al was sent from site to site, so forms and routes with antisites weren't sought, though any that turned up count. They could raise or lower the barrier. Each migration barrier counts from the lowest state in its own cell, so where the boundary binds the mover it can have a higher one than the crystal and still carry more.", "known_errors": "In random cases without a gap, a second search, twice as hard and on another potential, changed the easiest direction's value by 0.03 eV on average (2% of the mean value), and by over 0.1 eV in 4 of 32, and the other direction's by 0.02 eV on average (1% of the mean value), and by over 0.1 eV in 3 of 32. In tests, mostly of metals' grain boundaries, a new search in a cell of about twice the area changed the easiest direction's value by 0.15 eV on average (8% of the mean value), and by over 0.1 eV in 7 of 12, and the other direction's by 0.13 eV on average (6% of the mean value), and by over 0.1 eV in 3 of 11. One ordered boundary or interface at 0 K isn't a real one, which is more disordered and has many routes. ", "lab_check": "Too few measurements could be compared to pass or fail our migration barriers in conducting compounds. The mean error of r²SCAN was 1.56 eV for 3 loosely measured activation energies of guests in films of TiN (205% of their size, with all of ours too high). Such measurements disagree widely, and a film may have open gaps between its grains.", "clean_boundary": {"method": "r²SCAN", "crystal": "θ phase", "sigma": 5, "disorientation_deg": 36.87, "energy_J_m2": 0.273, "excess_volume_A": 0.07, "work_of_separation_J_m2": 2.49, "roomiest_hole_radius_A": 1.96, "roomiest_hole_radius_in_the_bulk_A": 1.85, "repeat_in_coincidence_cells": 1, "found_by": "A search of 829 trials on interatomic potentials, ranked by the learned PET-MAD, varied the grains' slide, the boundary's number of atoms and its repeat, at the crystal's composition. r²SCAN relaxed the lowest candidates, and this is the lowest of those that ended soundly, or the simplest that ties with it."}, "in_the_perfect_crystal": [{"defect": "In in place of Al, with one Al vacancy", "searched": {"PET-MAD": {"starts": 122, "forms": 23, "paths": 76}, "r²SCAN": {"forms": 4, "paths": 2, "further_tops_looked_at": 4}}, "forms": [{"form": "A", "In": {"neighbours_A": {"Cu": [2.73, 2.74, 2.74, 2.74], "Al": [2.97, 2.97, 2.97, 2.97, 3.11, 3.12, 3.15, 3.15]}, "next_atom_beyond_those_A": 3.59, "Voronoi_volume_A3": 19.7, "from_the_nearest_Al_site_A": 0.43, "Bader_charge_e": 0.18}, "emptiest_Al_site_before_it_was_emptied": {"neighbours_A": {"Cu": [2.56, 2.56, 2.56, 2.56], "Al": [2.7, 2.85, 2.85, 3.07, 3.07, 3.07, 3.07, 3.19, 3.19, 3.19, 3.19]}, "next_atom_beyond_those_A": 4.24, "Voronoi_volume_A3": 15.6}, "nearest_atom_to_that_site_now_A": 2.27, "In_to_that_A": 2.27, "over_the_lowest_form_eV": {"r²SCAN": 0.0}}, {"form": "B", "In": {"neighbours_A": {"Cu": [2.63, 2.66, 2.67, 2.71], "Al": [2.74, 2.94, 3.03, 3.05, 3.11, 3.11, 3.12, 3.24, 3.35, 3.38]}, "next_atom_beyond_those_A": 4.09, "Voronoi_volume_A3": 17.9, "from_the_nearest_Al_site_A": 0.2, "Bader_charge_e": -0.13}, "emptiest_Al_site_before_it_was_emptied": {"neighbours_A": {"Cu": [2.56, 2.56, 2.56, 2.56], "Al": [2.7, 2.85, 2.85, 3.07, 3.07, 3.07, 3.07, 3.19, 3.19, 3.19, 3.19]}, "next_atom_beyond_those_A": 4.24, "Voronoi_volume_A3": 15.6}, "nearest_atom_to_that_site_now_A": 2.58, "In_to_that_A": 2.9, "over_the_lowest_form_eV": {"r²SCAN": 0.19}}, {"form": "C", "In": {"neighbours_A": {"Cu": [2.62, 2.62, 2.69, 2.69], "Al": [2.79, 2.99, 3.0, 3.0, 3.0, 3.1, 3.1, 3.24, 3.31, 3.37]}, "next_atom_beyond_those_A": 4.14, "Voronoi_volume_A3": 17.3, "from_the_nearest_Al_site_A": 0.15, "Bader_charge_e": -0.09}, "emptiest_Al_site_before_it_was_emptied": {"neighbours_A": {"Cu": [2.56, 2.56, 2.56, 2.56], "Al": [2.7, 2.85, 2.85, 3.07, 3.07, 3.07, 3.07, 3.19, 3.19, 3.19, 3.19]}, "next_atom_beyond_those_A": 4.24, "Voronoi_volume_A3": 15.6}, "nearest_atom_to_that_site_now_A": 2.59, "In_to_that_A": 3.06, "over_the_lowest_form_eV": {"r²SCAN": 0.25}}], "main_hops": [{"hop": 1, "between_forms": ["B", "C"], "atoms_that_move_A": [["Al", 2.77]], "Al_at_the_top": {"neighbours_A": {"Cu": [2.32, 2.36]}, "next_atom_beyond_those_A": 2.68, "Voronoi_volume_A3": 19.3, "Bader_charge_e": 1.2}, "top_over_its_two_ends_eV": {"r²SCAN": [0.68, 0.62]}, "top_over_the_lowest_form_eV": {"r²SCAN": 0.87}}, {"hop": 2, "between_forms": ["B", "B"], "atoms_that_move_A": [["In", 2.72]], "In_at_the_top": {"neighbours_A": {"Cu": [2.48, 3.06, 3.06, 3.24, 3.25], "Al": [2.71, 2.71, 2.84, 2.85]}, "next_atom_beyond_those_A": 3.74, "Voronoi_volume_A3": 21.2}, "top_over_its_two_ends_eV": {"r²SCAN": [0.69, 0.69]}, "top_over_the_lowest_form_eV": {"r²SCAN": 0.88}}], "lowest_route_in_any_direction": {"hops_in_a_repeat": 6, "repeat_A": 4.8, "highest_hop": 2, "migration_barrier_eV": {"r²SCAN": 0.88, "PBEsol": 0.89, "RPBE": 0.84}}}], "at_the_boundary": [{"defect": "In in place of Al, with one Al vacancy", "searched": {"PET-MAD": {"starts": 692, "forms": 275, "paths": 453}, "r²SCAN": {"forms": 23, "paths": 17, "further_tops_looked_at": 9}}, "forms": [{"form": "A", "In": {"height_A": 0.0, "neighbours_A": {"Cu": [2.68, 2.69, 2.95, 2.95], "Al": [2.93, 2.94, 3.0, 3.01, 3.02, 3.1, 3.11]}, "next_atom_beyond_those_A": 3.37, "Voronoi_volume_A3": 19.2, "from_the_nearest_Al_site_A": 0.34, "Bader_charge_e": 0.03}, "emptiest_Al_site_before_it_was_emptied": {"height_A": 0.0, "neighbours_A": {"Cu": [2.38, 2.38, 2.38, 2.38]}, "next_atom_beyond_those_A": 2.66, "Voronoi_volume_A3": 13.7}, "nearest_atom_to_that_site_now_A": 2.26, "In_to_that_A": 2.35, "over_the_lowest_form_eV": {"r²SCAN": 0.0}}, {"form": "B", "In": {"height_A": 0.0, "neighbours_A": {"Cu": [2.7, 2.71, 2.71, 2.71, 2.72, 2.76], "Al": [2.98, 2.99, 3.1, 3.11, 3.12, 3.12]}, "next_atom_beyond_those_A": 3.57, "Voronoi_volume_A3": 17.6, "from_the_nearest_Al_site_A": 0.12, "Bader_charge_e": 0.25}, "emptiest_Al_site_before_it_was_emptied": {"height_A": 0.0, "neighbours_A": {"Al": [2.66, 2.66, 2.85, 2.85, 2.99, 3.07, 3.07], "Cu": [2.83, 2.83, 2.83, 2.83]}, "next_atom_beyond_those_A": 3.35, "Voronoi_volume_A3": 17.2}, "nearest_atom_to_that_site_now_A": 2.27, "In_to_that_A": 2.88, "over_the_lowest_form_eV": {"r²SCAN": 0.13}}, {"form": "C", "In": {"height_A": 0.0, "neighbours_A": {"Cu": [2.67, 2.74], "Al": [2.77, 2.77, 2.88, 2.91, 2.91, 3.08, 3.09, 3.09, 3.09, 3.33]}, "next_atom_beyond_those_A": 3.94, "Voronoi_volume_A3": 19.0, "from_the_nearest_Al_site_A": 0.28, "Bader_charge_e": -0.61}, "emptiest_Al_site_before_it_was_emptied": {"height_A": 0.0, "neighbours_A": {"Al": [2.66, 2.66, 2.85, 2.85, 2.99, 3.07, 3.07], "Cu": [2.83, 2.83, 2.83, 2.83]}, "next_atom_beyond_those_A": 3.35, "Voronoi_volume_A3": 17.2}, "nearest_atom_to_that_site_now_A": 2.23, "In_to_that_A": 2.81, "over_the_lowest_form_eV": {"r²SCAN": 0.39}}, {"form": "D", "In": {"height_A": 1.39, "neighbours_A": {"Cu": [2.67, 2.69, 2.75, 2.76], "Al": [2.85, 2.93, 2.97, 2.97, 3.02, 3.09, 3.17, 3.28, 3.44, 3.44]}, "next_atom_beyond_those_A": 4.07, "Voronoi_volume_A3": 18.4, "from_the_nearest_Al_site_A": 0.22, "Bader_charge_e": -0.02}, "emptiest_Al_site_before_it_was_emptied": {"height_A": 0.0, "neighbours_A": {"Cu": [2.54, 2.54], "Al": [2.64, 2.64, 2.88, 2.88, 2.88, 2.88, 2.95, 2.95, 3.07, 3.07, 3.07]}, "next_atom_beyond_those_A": 3.99, "Voronoi_volume_A3": 15.5}, "nearest_atom_to_that_site_now_A": 2.47, "In_to_that_A": 2.72, "over_the_lowest_form_eV": {"r²SCAN": 0.59}}, {"form": "E", "In": {"height_A": 0.0, "neighbours_A": {"Al": [2.77, 2.79, 3.02, 3.02, 3.09, 3.26, 3.28, 3.28], "Cu": [2.79, 2.79, 2.85, 2.86]}, "next_atom_beyond_those_A": 3.53, "Voronoi_volume_A3": 19.1, "from_the_nearest_Al_site_A": 0.22, "Bader_charge_e": -0.04}, "emptiest_Al_site_before_it_was_emptied": {"height_A": 0.0, "neighbours_A": {"Cu": [2.63, 2.63, 2.67, 2.67, 2.67, 2.67], "Al": [2.99, 3.02, 3.02, 3.03, 3.03, 3.03, 3.03]}, "next_atom_beyond_those_A": 3.49, "Voronoi_volume_A3": 16.2}, "nearest_atom_to_that_site_now_A": 2.61, "In_to_that_A": 2.87, "over_the_lowest_form_eV": {"r²SCAN": 1.09}}, {"form": "F", "In": {"height_A": 0.16, "neighbours_A": {"Cu": [2.61, 2.75], "Al": [2.72, 2.84, 2.87, 2.91, 2.95, 3.03, 3.12, 3.15, 3.21, 3.3]}, "next_atom_beyond_those_A": 3.79, "Voronoi_volume_A3": 19.2, "from_the_nearest_Al_site_A": 0.35, "Bader_charge_e": -0.47}, "emptiest_Al_site_before_it_was_emptied": {"height_A": 1.51, "neighbours_A": {"Cu": [2.58, 2.58, 2.6, 2.6], "Al": [2.85, 2.88, 2.88, 2.88, 2.88, 3.03, 3.13, 3.13, 3.24, 3.25, 3.27]}, "next_atom_beyond_those_A": 4.25, "Voronoi_volume_A3": 15.9}, "nearest_atom_to_that_site_now_A": 2.55, "In_to_that_A": 2.55, "over_the_lowest_form_eV": {"r²SCAN": 1.1}}], "main_hops": [{"hop": 1, "between_forms": ["one that isn't listed", "one that isn't listed"], "atoms_that_move_A": [["In", 2.38]], "In_at_the_top": {"height_A": 0.67, "neighbours_A": {"Cu": [2.55, 3.08, 3.24], "Al": [2.71, 2.73, 2.81, 2.83, 3.07]}, "next_atom_beyond_those_A": 3.34, "Voronoi_volume_A3": 21.3, "Bader_charge_e": -0.32}, "top_over_the_lowest_form_eV": {"r²SCAN": 1.21}}, {"hop": 2, "between_forms": ["F", "D"], "atoms_that_move_A": [["In", 2.38]], "In_at_the_top": {"height_A": 0.63, "neighbours_A": {"Cu": [2.56, 3.12, 3.22], "Al": [2.71, 2.73, 2.82, 2.83, 3.09]}, "next_atom_beyond_those_A": 3.31, "Voronoi_volume_A3": 21.4, "Bader_charge_e": -0.32}, "top_over_its_two_ends_eV": {"r²SCAN": [0.12, 0.63]}, "top_over_the_lowest_form_eV": {"r²SCAN": 1.23}}, {"hop": 3, "between_forms": ["one that isn't listed", "one that isn't listed"], "atoms_that_move_A": [["Al", 3.37]], "Al_at_the_top": {"height_A": 0.71, "neighbours_A": {"Cu": [2.58, 2.63], "Al": [2.7, 2.81, 2.85, 2.91, 2.97, 3.02, 3.2], "In": [2.86]}, "next_atom_beyond_those_A": 3.34, "Voronoi_volume_A3": 19.6, "Bader_charge_e": 0.65}, "top_over_the_lowest_form_eV": {"r²SCAN": 1.26}}, {"hop": 4, "between_forms": ["F", "C"], "atoms_that_move_A": [["Al", 3.39]], "Al_at_the_top": {"height_A": 0.67, "neighbours_A": {"Cu": [2.58, 2.63], "Al": [2.69, 2.81, 2.87, 2.91, 3.0, 3.05, 3.16], "In": [2.86]}, "next_atom_beyond_those_A": 3.33, "Voronoi_volume_A3": 19.5, "Bader_charge_e": 0.66}, "top_over_its_two_ends_eV": {"r²SCAN": [0.15, 0.87]}, "top_over_the_lowest_form_eV": {"r²SCAN": 1.26}}, {"hop": 5, "between_forms": ["one that isn't listed", "one that isn't listed"], "atoms_that_move_A": [["In", 2.7]], "In_at_the_top": {"height_A": 0.86, "neighbours_A": {"Cu": [2.45, 2.45]}, "next_atom_beyond_those_A": 2.89, "Voronoi_volume_A3": 20.8, "Bader_charge_e": 0.24}, "top_over_the_lowest_form_eV": {"r²SCAN": 1.63}}, {"hop": 6, "between_forms": ["one that isn't listed", "one that isn't listed"], "atoms_that_move_A": [["Al", 3.01], ["Al", 1.67]], "Al_at_the_top": {"height_A": 1.88, "neighbours_A": {"Cu": [2.34, 2.73], "Al": [2.6, 2.7, 2.81, 2.83, 2.88]}, "next_atom_beyond_those_A": 3.11, "Voronoi_volume_A3": 18.9}, "top_over_the_lowest_form_eV": {"r²SCAN": 1.64}}, {"hop": 7, "between_forms": ["one that isn't listed", "one that isn't listed"], "atoms_that_move_A": [["Al", 2.76]], "Al_at_the_top": {"height_A": 1.95, "neighbours_A": {"Cu": [2.32, 2.39], "Al": [2.66, 2.8, 2.82], "In": [2.81]}, "next_atom_beyond_those_A": 3.18, "Voronoi_volume_A3": 19.8, "Bader_charge_e": 1.12}, "top_over_the_lowest_form_eV": {"r²SCAN": 1.68}}, {"hop": 8, "between_forms": ["E", "B"], "atoms_that_move_A": [["In", 2.75], ["Al", 1.12]], "In_at_the_top": {"height_A": 0.0, "neighbours_A": {"Cu": [2.49, 2.49, 2.52, 2.52], "Al": [2.63, 2.66]}, "next_atom_beyond_those_A": 3.67, "Voronoi_volume_A3": 21.2}, "top_over_its_two_ends_eV": {"r²SCAN": [0.62, 1.57]}, "top_over_the_lowest_form_eV": {"r²SCAN": 1.7}}], "lowest_route_along_[001]": {"hops_in_a_repeat": 12, "repeat_A": {"[001]": 4.8, "[1-30]": 0.0}, "highest_hop": 4, "migration_barrier_eV": {"r²SCAN": 1.26, "PBEsol": 1.23, "RPBE": 1.13}}, "lowest_route_along_[1-30]": {"hops_in_a_repeat": 19, "repeat_A": {"[001]": 2.4, "[1-30]": 9.49}, "highest_hop": 8, "migration_barrier_eV": {"r²SCAN": 1.7, "PBEsol": 1.9, "RPBE": 1.57}}}], "result": {"in the perfect crystal": {"migration_barrier_eV": {"r²SCAN": 0.88, "PBEsol": 0.89, "RPBE": 0.84}}, "along [001]": {"migration_barrier_eV": {"r²SCAN": 1.26, "PBEsol": 1.23, "RPBE": 1.13}}, "along [1-30]": {"migration_barrier_eV": {"r²SCAN": 1.7, "PBEsol": 1.9, "RPBE": 1.57}}, "segregation_energy_eV_negative_if_bound": {"r²SCAN": -0.99, "PBEsol": -1.02, "RPBE": -0.9}, "easiest_top_over_the_lowest_state_in_the_perfect_crystal_eV": {"r²SCAN": 0.27, "PBEsol": 0.21, "RPBE": 0.23}, "easiest_direction_less_the_perfect_crystal_eV": {"r²SCAN": 0.38, "PBEsol": 0.34, "RPBE": 0.29}, "agreement": "The methods agree on the sign. In r²SCAN, PBEsol and RPBE the migration barrier is higher along the boundary. They span 0.09 eV, or 24% of the largest.", "with_the_segregation_energy_counted": {"about": "That difference plus the segregation energy is the change in the activation energy of the flux that this defect carries, while it's dilute and in equilibrium with the perfect crystal. A strongly bound one soon fills its sites, and then gains less. Another defect may carry more.", "easiest_direction_less_the_perfect_crystal_eV": {"r²SCAN": -0.61, "PBEsol": -0.68, "RPBE": -0.61}, "agreement": "The methods agree on the sign. In r²SCAN, PBEsol and RPBE that flux has a lower activation energy along the boundary. They span 0.07 eV, or 10% of the largest."}, "log10_rates": {"about": "The common logarithm of (kT/h) exp(−E/kT), per second, with that migration barrier as E. The prefactor is assumed, and entropies and correlation are left out, so it may be off by a few powers of ten. It's for a defect that is already there.", "at_100_C": {"easiest direction": {"r²SCAN": -4.1, "PBEsol": -3.7, "RPBE": -2.4, "spread": 1.7}, "perfect crystal": {"r²SCAN": 1.0, "PBEsol": 0.9, "RPBE": 1.5, "spread": 0.6}}, "at_400_C": {"easiest direction": {"r²SCAN": 3.7, "PBEsol": 3.9, "RPBE": 4.7, "spread": 1.0}, "perfect crystal": {"r²SCAN": 6.6, "PBEsol": 6.5, "RPBE": 6.9, "spread": 0.4}}}}, "structures": {"of": "In in place of Al, with one Al vacancy, at the boundary, relaxed in r²SCAN", "cell_A": [[9.5995, 0.0, 0.0], [-2.3999, 9.4891, 0.0], [0.0, 0.0, 26.7024]], "boundary_at_z_A": 13.35, "symbols": "Cu Cu Cu Cu Cu Cu Cu Cu Cu Cu Cu Cu Al Al Al Al Al Al Al Al Al Al Al Al Al Al Al Al Cu Cu Cu Cu Cu Cu Cu Cu Cu Cu Cu Cu Cu Cu Cu Cu Cu Cu Cu Cu Cu Cu Cu Cu Cu Cu Cu Cu Cu Cu Cu Cu Cu Cu Cu Cu Cu Cu Cu Cu Cu Cu Cu Cu Al Al Al Al Al Al Al Al Al Al Al Al Al Al Al Al Al Al Al Al Al Al Al Al Al Al Al Al Al Al Al Al Al Al Al Al Al Al Al Al Al Al Al Al Al Al Al Al Al Al Al Al Al Al Al Al Al Al Al Al Al Al Al Al Al Al Al Al Al Al Al Al Al Al Al Al Al Al Al Al Al Al Al Al Al Al Al Al Al Al Al Al Al Al In", "lowest_form_A": [[1.2, 1.06, 0.0], [3.6, 1.06, 0.0], [5.97, 4.74, 1.99], [3.63, 4.74, 1.99], [3.63, 4.74, 24.72], [5.97, 4.74, 24.72], [6.0, 1.06, 0.0], [8.4, 1.06, 0.0], [10.77, 4.74, 1.99], [8.43, 4.74, 1.99], [8.43, 4.74, 24.72], [10.77, 4.74, 24.72], [4.8, 6.38, 0.0], [4.8, 3.39, 0.0], [2.4, 5.23, 0.0], [2.4, 8.3, 0.0], [4.8, 8.8, 1.51], [2.4, 2.55, 1.64], [2.4, 2.55, 25.06], [4.8, 8.8, 25.19], [9.6, 6.38, 0.0], [9.6, 3.39, 0.0], [7.2, 5.23, 0.0], [7.2, 8.3, 0.0], [9.6, 8.8, 1.51], [7.2, 2.55, 1.64], [7.2, 2.55, 25.06], [9.6, 8.8, 25.19], [6.0, 8.56, 3.8], [3.6, 8.56, 3.8], [1.2, 2.83, 5.74], [3.6, 2.83, 5.74], [3.6, 6.65, 7.64], [5.99, 6.65, 7.64], [3.59, 0.92, 9.57], [1.2, 0.91, 9.56], [3.59, 4.71, 11.45], [1.23, 4.71, 11.39], [6.0, 8.41, 13.35], [3.58, 8.37, 13.35], [1.23, 4.71, 15.31], [3.59, 4.72, 15.25], [1.2, 0.91, 17.14], [3.58, 0.92, 17.14], [5.99, 6.65, 19.06], [3.6, 6.65, 19.06], [3.6, 2.83, 20.96], [1.2, 2.83, 20.96], [3.61, 8.56, 22.9], [6.0, 8.56, 22.91], [10.79, 8.56, 3.8], [8.4, 8.56, 3.8], [6.0, 2.83, 5.74], [8.4, 2.83, 5.74], [8.4, 6.65, 7.64], [10.79, 6.65, 7.64], [8.38, 0.91, 9.57], [5.98, 0.92, 9.58], [8.38, 4.72, 11.4], [6.0, 4.75, 11.4], [10.79, 8.36, 13.35], [8.39, 8.42, 13.35], [6.0, 4.75, 15.3], [8.38, 4.72, 15.3], [5.98, 0.92, 17.12], [8.38, 0.92, 17.14], [10.79, 6.65, 19.07], [8.39, 6.65, 19.07], [8.4, 2.82, 20.96], [6.0, 2.83, 20.96], [8.4, 8.56, 22.91], [10.8, 8.56, 22.91], [4.8, 0.72, 2.25], [2.4, 6.95, 2.28], [4.8, 3.12, 3.52], [4.8, 6.3, 3.63], [2.4, 1.3, 4.08], [2.4, 4.5, 4.22], [2.4, 6.93, 5.4], [4.8, 0.59, 5.48], [4.8, 5.07, 6.02], [4.8, 8.28, 6.07], [2.4, 1.19, 7.3], [2.39, 4.4, 7.36], [2.4, 8.88, 7.9], [4.79, 2.55, 7.99], [4.79, 4.98, 9.19], [4.78, 8.17, 9.3], [2.4, 3.18, 9.76], [2.4, 6.33, 9.86], [4.77, 2.54, 11.13], [2.37, 8.72, 11.1], [4.8, 6.89, 11.74], [2.4, 0.68, 11.85], [2.8, 3.19, 13.36], [2.41, 6.05, 13.35], [4.76, 1.05, 13.36], [2.39, 0.68, 14.86], [4.8, 6.89, 14.97], [2.37, 8.73, 15.61], [4.76, 2.54, 15.58], [2.4, 6.32, 16.84], [2.4, 3.18, 16.95], [4.79, 8.17, 17.4], [4.79, 4.98, 17.52], [4.79, 2.56, 18.71], [2.39, 8.88, 18.8], [2.4, 4.4, 19.34], [2.4, 1.19, 19.4], [4.8, 8.28, 20.64], [4.8, 5.07, 20.68], [4.8, 0.59, 21.22], [2.4, 6.93, 21.31], [2.4, 4.5, 22.48], [2.4, 1.3, 22.62], [4.8, 6.3, 23.07], [4.8, 3.12, 23.18], [2.4, 6.95, 24.43], [4.8, 0.72, 24.45], [9.6, 0.72, 2.25], [7.2, 6.95, 2.28], [9.6, 3.11, 3.52], [9.6, 6.3, 3.62], [7.2, 1.3, 4.08], [7.2, 4.5, 4.22], [7.2, 6.93, 5.4], [9.6, 0.59, 5.48], [9.6, 5.08, 6.01], [9.6, 8.28, 6.06], [7.19, 1.2, 7.31], [7.2, 4.4, 7.37], [7.19, 8.88, 7.9], [9.59, 2.54, 7.98], [9.6, 4.98, 9.16], [9.59, 8.16, 9.3], [7.18, 3.19, 9.76], [7.2, 6.34, 9.86], [9.6, 2.51, 11.04], [7.2, 8.73, 11.1], [9.59, 6.89, 11.73], [7.18, 0.56, 11.8], [7.18, 6.1, 13.35], [9.66, 3.94, 13.35], [9.59, 1.15, 13.36], [7.18, 0.55, 14.9], [9.59, 6.89, 14.97], [7.2, 8.74, 15.6], [9.6, 2.51, 15.67], [7.2, 6.34, 16.84], [7.18, 3.19, 16.95], [9.59, 8.16, 17.41], [9.6, 4.98, 17.55], [9.59, 2.54, 18.73], [7.19, 8.88, 18.81], [7.2, 4.4, 19.34], [7.19, 1.2, 19.39], [9.6, 8.28, 20.64], [9.59, 5.08, 20.69], [9.6, 0.59, 21.23], [7.2, 6.93, 21.31], [7.2, 4.5, 22.48], [7.2, 1.3, 22.62], [9.6, 6.3, 23.08], [9.6, 3.12, 23.18], [7.2, 6.95, 24.43], [9.6, 0.72, 24.45], [6.86, 3.12, 13.35]], "top_of_the_easiest_route_A": [[1.2, 1.06, 0.0], [3.6, 1.06, 0.0], [5.97, 4.74, 1.99], [3.63, 4.74, 1.99], [3.63, 4.74, 24.72], [5.97, 4.74, 24.72], [6.0, 1.06, 0.0], [8.4, 1.06, 0.0], [10.77, 4.74, 1.99], [8.43, 4.74, 1.99], [8.43, 4.74, 24.72], [10.77, 4.74, 24.72], [4.8, 6.38, 0.0], [4.8, 3.39, 0.0], [2.4, 5.23, 0.0], [2.4, 8.3, 0.0], [4.8, 8.8, 1.51], [2.4, 2.55, 1.64], [2.4, 2.55, 25.06], [4.8, 8.8, 25.19], [9.6, 6.38, 0.0], [9.6, 3.39, 0.0], [7.2, 5.23, 0.0], [7.2, 8.3, 0.0], [9.6, 8.8, 1.51], [7.2, 2.55, 1.64], [7.2, 2.55, 25.06], [9.6, 8.8, 25.19], [5.99, 8.57, 3.79], [3.6, 8.57, 3.78], [1.19, 2.85, 5.72], [3.59, 2.85, 5.73], [3.58, 6.67, 7.61], [5.98, 6.67, 7.63], [3.58, 0.94, 9.52], [1.18, 0.94, 9.51], [3.54, 4.78, 11.32], [1.17, 4.78, 11.32], [5.98, 8.42, 13.36], [3.56, 8.38, 13.36], [1.19, 4.72, 15.39], [3.55, 4.74, 15.4], [1.17, 0.89, 17.16], [3.57, 0.89, 17.14], [5.98, 6.63, 19.1], [3.58, 6.64, 19.11], [3.59, 2.81, 20.97], [1.19, 2.82, 20.98], [3.6, 8.56, 22.92], [5.99, 8.56, 22.92], [10.79, 8.57, 3.78], [8.4, 8.57, 3.79], [6.0, 2.84, 5.73], [8.39, 2.84, 5.73], [8.38, 6.68, 7.63], [10.78, 6.68, 7.61], [8.38, 0.92, 9.55], [5.99, 0.92, 9.56], [8.35, 4.73, 11.39], [6.0, 4.73, 11.4], [10.78, 8.24, 13.41], [8.36, 8.34, 13.4], [6.0, 4.71, 15.32], [8.35, 4.69, 15.32], [5.98, 0.9, 17.14], [8.37, 0.9, 17.16], [10.78, 6.64, 19.12], [8.38, 6.64, 19.11], [8.39, 2.81, 20.97], [5.99, 2.82, 20.97], [8.4, 8.56, 22.92], [10.79, 8.56, 22.92], [4.8, 0.73, 2.24], [2.4, 6.95, 2.27], [4.8, 3.12, 3.52], [4.8, 6.31, 3.61], [2.4, 1.31, 4.08], [2.4, 4.51, 4.21], [2.39, 6.95, 5.38], [4.8, 0.61, 5.45], [4.8, 5.09, 6.0], [4.79, 8.3, 6.05], [2.39, 1.21, 7.27], [2.38, 4.44, 7.34], [2.4, 8.91, 7.88], [4.8, 2.56, 7.95], [4.78, 5.0, 9.12], [4.78, 8.19, 9.28], [2.35, 3.18, 9.69], [2.38, 6.37, 9.8], [4.77, 2.62, 10.92], [2.31, 8.74, 11.09], [4.78, 6.95, 11.7], [2.3, 2.91, 12.68], [2.38, 5.98, 13.39], [4.68, 4.23, 13.36], [2.31, 0.47, 14.95], [4.78, 6.91, 15.0], [2.41, 8.7, 15.63], [4.78, 2.57, 15.72], [2.37, 6.33, 16.92], [2.36, 3.15, 16.98], [4.78, 8.15, 17.44], [4.78, 4.97, 17.59], [4.78, 2.52, 18.74], [2.38, 8.87, 18.82], [2.38, 4.39, 19.36], [2.38, 1.18, 19.41], [4.79, 8.28, 20.66], [4.78, 5.06, 20.71], [4.79, 0.58, 21.24], [2.39, 6.92, 21.34], [2.4, 4.48, 22.49], [2.39, 1.3, 22.63], [4.8, 6.3, 23.09], [4.8, 3.11, 23.18], [2.4, 6.94, 24.43], [4.8, 0.73, 24.46], [9.6, 0.73, 2.24], [7.2, 6.95, 2.27], [9.6, 3.12, 3.52], [9.6, 6.31, 3.61], [7.2, 1.32, 4.07], [7.2, 4.51, 4.21], [7.19, 6.94, 5.38], [9.59, 0.61, 5.45], [9.58, 5.1, 6.0], [9.59, 8.3, 6.05], [7.19, 1.21, 7.29], [7.19, 4.42, 7.35], [7.18, 8.91, 7.87], [9.59, 2.57, 7.95], [9.56, 5.02, 9.13], [9.58, 8.23, 9.27], [7.2, 3.19, 9.73], [7.17, 6.39, 9.86], [9.56, 2.52, 11.06], [7.29, 8.81, 11.13], [9.54, 6.95, 11.71], [7.21, 0.63, 11.82], [7.19, 3.12, 13.31], [7.15, 6.06, 13.37], [9.64, 4.2, 13.36], [9.68, 1.14, 13.35], [7.2, 0.7, 14.85], [9.55, 6.88, 15.06], [7.11, 8.71, 15.63], [9.57, 2.49, 15.63], [7.18, 6.32, 16.89], [7.19, 3.16, 16.97], [9.57, 8.16, 17.47], [9.56, 4.97, 17.59], [9.58, 2.53, 18.74], [7.17, 8.87, 18.84], [7.18, 4.39, 19.35], [7.18, 1.18, 19.41], [9.59, 8.28, 20.66], [9.58, 5.06, 20.71], [9.59, 0.58, 21.25], [7.18, 6.92, 21.34], [7.2, 4.48, 22.49], [7.19, 1.3, 22.63], [9.6, 6.3, 23.09], [9.59, 3.11, 23.19], [7.2, 6.94, 24.44], [9.6, 0.72, 24.46], [4.52, 1.21, 13.28]]}, "run_times": ["search for forms and paths on the learned potential PET-MAD (167 atoms): 4,431 s on 16 vCPUs (AMD EPYC).", "r²SCAN relaxations of forms, paths and saddles in the DFT code, 20 runs (167 atoms): 10 to 121 s each on one H100.", "force constants on the learned potential PET-MAD, from which DFT's optimiser starts, 17 runs (167 atoms): 63 to 218 s each on 8 vCPUs (AMD EPYC, Intel Xeon).", "search for forms and paths on the learned potential PET-MAD, 11 runs (95 to 167 atoms): 3 to 537 s each on 8 vCPUs (AMD EPYC, Intel Xeon).", "r²SCAN single point, with a search for lower electronic states, in the DFT code, 15 runs (167 to 168 atoms): 29 to 42 s each on one H100.", "PBEsol stresses of the perfect crystal, for its lattice, in the DFT code (6 atoms): 51 s on 16 vCPUs (AMD EPYC).", "PBEsol single point, with a search for lower electronic states, in the DFT code, 6 runs (167 to 168 atoms): 17 to 22 s each on one H100.", "RPBE stresses of the perfect crystal, for its lattice, in the DFT code (6 atoms): 49 s on 16 vCPUs (AMD EPYC).", "RPBE single point, with a search for lower electronic states, in the DFT code, 6 runs (167 to 168 atoms): 19 to 21 s each on one H100.", "r²SCAN relaxations of forms, paths and saddles in the DFT code, 8 runs (95 atoms): 74 to 468 s each on 8 vCPUs (AMD EPYC 9755).", "r²SCAN single point, with a search for lower electronic states, in the DFT code, 6 runs (95 to 96 atoms): 247 to 479 s each on 8 vCPUs (AMD EPYC, AMD EPYC 9755).", "PBEsol single point, with a search for lower electronic states, in the DFT code, 4 runs (95 to 96 atoms): 120 to 213 s each on 8 vCPUs (AMD EPYC, AMD EPYC 9755).", "RPBE single point, with a search for lower electronic states, in the DFT code, 4 runs (95 to 96 atoms): 129 to 207 s each on 8 vCPUs (AMD EPYC, AMD EPYC 9755)."]}